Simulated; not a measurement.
{"property": "capture of carriers at a defect's level", "host": "α-quartz SiO₂", "formula": "SiO2", "space_group": "P3_221", "defect": "Tc on a site of Si", "symbol": "Tc_Si", "level": "(+1/0)", "series": ["Capture at the levels of Tc_Si in α-quartz SiO₂", "Capture at the (+1/0) level of Tc_Si in α-quartz SiO₂, alone and with a neighbouring defect", "Capture at the (+1/0) level of defects on a site of Si in α-quartz SiO₂", "Capture at the (+1/0) level of Tc on a cation's site, in several hosts"], "method": "Every value is calculated by DFT, and not measured, in our plane-wave PAW DFT code. Each is under its method's name: the screened hybrid HSE06; DD-r²SCAN, which is r²SCAN with a share of 1/ε∞ = 0.417 of unscreened exact exchange; the middle-range hybrid HISS; or plain r²SCAN, whose gap is too narrow. The cell has 144 sites, on r²SCAN's lattice, with one mean-value k-point and smooth cutoffs centred on 510 eV (HSE06 and HISS) and 540 eV (DD-r²SCAN and r²SCAN). Each charge's start came from a search of many sites, shapes and spins in r²SCAN and HSE06. HSE06 relaxed those starts. To find two states that a downhill path joins, one charge's structure is then given the other charge and relaxed. Each method relaxed both states at those spins, and followed each along the line through the minima, with closed shells kept unpolarised. Lower electronic states were searched for at both minima's structures, and not at the other points. The points take a looser SCF tolerance than the default, which moved a test's energy by under 0.2 meV. Where the carrier leaves its orbital on the defect, the difference of the two curves is extended as a straight line. Levels have Kumagai and Oba's correction (Phys. Rev. B 89, 195205), and count from that method's own band edges. The ions beyond the cell are added, as a second vibration that a point charge displaces, to the relaxation energies, Huang–Rhys factors, light, barriers and cross-sections. Cross-sections follow Alkauskas, Yan and Van de Walle (Phys. Rev. B 90, 075202), on each method's anharmonic curves. All take HSE06's electron–phonon coupling with the bands within 26 meV of the edge, uncorrected for the cell's charge, and a point charge's Sommerfeld factor at HSE06's harmonic mean mass. That analysis is by our own code. There is no spin–orbit coupling, dispersion term, vibrational entropy or narrowing of the gap by vibrations.", "lab_check": {"result": "This kind missed most of the marks that were set before it was compared with measurements. Only its levels passed. The figures are HSE06's, mostly for Si, Ge and GaN, and no gate oxide or silicon nitride was checked.", "levels": "Passed in HSE06 and DD-r²SCAN, and missed in the other two. 55 of 57 were found, and missed by 0.13 eV on average (10% of the gap), and by up to 0.67. DD-r²SCAN's missed by 0.13, HISS's by 0.18 and r²SCAN's by 0.28. Differences within a host missed by 0.14 eV, which is 90% of their mean size, though those over 0.2 eV had the right sign in 93% of pairs. The only three in oxides (Ga₂O₃ and ZnO) were all about 0.4 eV too shallow (34 to 71% of their depth). HSE06's gaps of GaN and AlN are 8% too narrow, and the other hybrids' 5 to 16% too wide. Oxides' gaps may be further off.", "relaxation_energies": "Missed. 20 were too large by 0.17 eV on average (53% of the measured mean), as an offset and not a factor, and the other hybrids' were larger still. In GaN about 0.07 eV of that comes from how the measured ones are defined. Changes within a host were good to 28%, and those over 0.1 eV had the right sign in 96% of pairs. Ten phonon energies were 37% too low, largely as they leave out the ions beyond the cell.", "light": "Missed. All 16 energies were too low, by 0.45 eV on average (17%; DD-r²SCAN's missed by 12% and HISS's by 11%) and by up to 1.3 in ZnO, though changes over 0.2 eV within a host all had the right sign. Ten widths in GaN were within 11% on average, but their order was unreliable.", "cross_sections": "Missed badly. 30 of 44 got a value. The 16 that release under three times their relaxation energy were off by a median factor of 10, and by up to 10⁵. The other 14 were off by a median factor of about 6,000, and by up to 10¹⁰ or more, nearly all too low, as were all 7 at attractive centres.", "barriers": "Missed. The cross-sections' own had a value for only 11, which missed by 0.02 eV on average, or as much as their size. Of the 16 classical barriers on the curves, 8 were under 0.1 eV, and the rest were 0.12 to 2.3 eV. So a high barrier or a small cross-section here doesn't show that the real capture is slow."}, "known_error": "A random sample, of 69 levels of 25 defects, was repeated in HSE06 in a cell about twice as large, at one k-point. In gaps over 2 eV the levels moved by 0.3% of the gap on average, the relaxation energies by 1.5% of their mean and the barriers by 5% of theirs. In narrower gaps those were 1.3%, 7% and 27%, the last mostly in a few cases. Cross-sections typically moved under twofold, but at worst by over 10⁵ (in Ge). By the later, fuller set of those repeats, about one in nine distances between the minima, and one in seven Huang–Rhys factors, moved by 10% or more. Searching 26 crossings in all coordinates changed their barriers by about 20% of their mean, and lowered 5 by over 0.1 eV. In a small cell, VASP's HSE06 repeated 172 sums of the two relaxation energies to 0.3% of their mean in the wider gaps, and to 0.5% in the narrower. In one more it ended in another electronic state, and was 55% higher. A barrier that rests on an extended curve is rough. Searching 47 defects again, with three times the random moves, found a state that was over 0.1 eV lower at 5 of their 154 stable charges (3%), all in oxides.", "definitions": "Q is the mass-weighted distance along the straight line from the higher charge's minimum (x = 0) to the lower's (x = 1). A charge's relaxation energy is its energy at the other's structure above its own minimum. Its phonon energy is from the cell's curvature along Q about that minimum, and its Huang–Rhys factor counts the phonons in its relaxation. A barrier on the curves is the least classical energy at which the two states meet, with the carrier at its band's edge. Tunnelling or a crossing off the line can make a real activation energy far lower, and a repulsive centre's field adds to it. Marcus's is (released − λ)²/4λ, for the mean relaxation energy λ, where the two are within twofold. A capture is inverted if it releases more than the final charge's relaxation energy. Light's energies are vertical ones, between the level and that band's edge. They're given where they lie in the gap and both charges keep the carrier on the defect, and don't show that it glows. A width is at half height, for a Gaussian. It takes one vibration along the line for all those in the cell, and so is narrower than they would give wherever soft and stiff ones both take part. A cross-section is for direct capture by many phonons alone, into one final structure, and is the coefficient over √(3kT/m), with the density-of-states mass. It leaves out capture through excited or hydrogen-like states, other vibrations, Auger capture and light, so a real one can be far larger. The carrier is taken to be in its band, though many oxides trap holes by themselves. A host's atom between the sites, with an empty site beside it, has sometimes just swung aside by about 1 Å, with its bonds whole. A small v is a vacancy.", "notes_with_values_in_HSE06_unless_they_name_another_method": ["Some of these results are doubtful; see the notes after them."], "band_gap_eV": {"HSE06": 7.82, "DD-r²SCAN": 10.58, "HISS": 8.97, "r²SCAN": 6.61}, "level_above_valence_band_eV": {"HSE06": 3.43, "DD-r²SCAN": 4.93, "HISS": 3.87, "r²SCAN": 2.82}, "distance_between_the_minima_u½Å": {"HSE06": 2.78, "DD-r²SCAN": 2.73, "HISS": 2.64, "r²SCAN": 3.11}, "longest_move_of_an_atom_Å": {"HSE06": 0.32, "DD-r²SCAN": 0.31, "HISS": 0.3, "r²SCAN": 0.37}, "part_of_each_relaxation_energy_from_ions_beyond_the_cell_eV": 0.33, "states": [{"charge": 1, "net_spin_μB": 2, "structure_in_HSE06": "One Tc lies on a 4-fold site of Si, with 4 O at 1.80 Å.", "relaxation_energy_eV": {"HSE06": 1.19, "DD-r²SCAN": 1.29, "HISS": 1.25, "r²SCAN": 1.16}, "phonon_energy_meV": {"HSE06": 30, "DD-r²SCAN": 32, "HISS": 32, "r²SCAN": 26}, "Huang_Rhys_factor": {"HSE06": 32.0, "DD-r²SCAN": 33.0, "HISS": 31.0, "r²SCAN": 34.0}}, {"charge": 0, "net_spin_μB": 1, "structure_in_HSE06": "One Tc lies on a 4-fold site of Si, with 4 O at 1.85 to 1.87 Å.", "relaxation_energy_eV": {"HSE06": 1.2, "DD-r²SCAN": 1.29, "HISS": 1.25, "r²SCAN": 1.2}, "phonon_energy_meV": {"HSE06": 34, "DD-r²SCAN": 36, "HISS": 36, "r²SCAN": 31}, "Huang_Rhys_factor": {"HSE06": 28.0, "DD-r²SCAN": 30.0, "HISS": 28.0, "r²SCAN": 30.0}}], "electron_capture": {"reaction": "Tc_Si(+1) + e⁻ → Tc_Si(0)", "centre": "attractive", "energy_released_eV": {"HSE06": 4.39, "DD-r²SCAN": 5.65, "HISS": 5.1, "r²SCAN": 3.79}, "barrier_rests_on_an_extended_curve_in": "HSE06, DD-r²SCAN, HISS and r²SCAN", "barrier_on_the_curves_eV": {"HSE06": "over 2.5", "DD-r²SCAN": "over 2.5", "HISS": "over 2.5", "r²SCAN": "1.4 to 2.1, by where the extension begins"}, "Marcus's_barrier_eV": {"HSE06": 2.13, "DD-r²SCAN": "over 2.5", "HISS": "over 2.5", "r²SCAN": 1.45}, "emitted_light_eV": {"HSE06": 3.19, "DD-r²SCAN": 4.37, "HISS": 3.85, "r²SCAN": 2.59}, "its_width_at_0_K_eV": {"HSE06": 0.57, "DD-r²SCAN": 0.59, "HISS": 0.59, "r²SCAN": 0.55}, "absorbed_light_that_frees_the_carrier_eV": {"HSE06": 5.58, "DD-r²SCAN": 6.95, "HISS": 6.35, "r²SCAN": 4.95}, "doubts_on_the_cross_section": "In HSE06 the capture releases over three times its relaxation energy, where one vibration gives far too little, and other routes usually take over. An attractive centre often captures much faster through its hydrogen-like states.", "direct_multiphonon_cross_section_at_300_K_cm²": {"HSE06": "under 1e-24", "DD-r²SCAN": "under 1e-24", "HISS": "under 1e-24"}, "in_HSE06": {"coupling_eV_per_u½Å": 0.06, "coupling_taken_at": "Tc_Si(0)", "Sommerfeld_factor_at_300_K": 25.0}}, "hole_capture": {"reaction": "Tc_Si(0) + h⁺ → Tc_Si(+1)", "centre": "neutral", "energy_released_eV": {"HSE06": 3.43, "DD-r²SCAN": 4.93, "HISS": 3.87, "r²SCAN": 2.82}, "barrier_on_the_curves_eV": {"DD-r²SCAN": "over 2.5"}, "Marcus's_barrier_eV": {"HSE06": 1.05, "DD-r²SCAN": "over 2.5", "HISS": 1.37, "r²SCAN": 0.57}, "emitted_light_eV": {"HSE06": 2.24, "DD-r²SCAN": 3.64, "HISS": 2.62, "r²SCAN": 1.66}, "its_width_at_0_K_eV": {"HSE06": 0.6, "DD-r²SCAN": 0.63, "HISS": 0.62, "r²SCAN": 0.58}, "absorbed_light_that_frees_the_carrier_eV": {"HSE06": 4.63, "DD-r²SCAN": 6.22, "HISS": 5.13, "r²SCAN": 4.01}, "doubts_on_the_cross_section": "The coupling along the line is very weak, as it is where symmetry forbids it, so other vibrations, or a band just past the edge, may carry the capture.", "direct_multiphonon_cross_section_at_300_K_cm²": {"HSE06": "under 1e-24", "DD-r²SCAN": "under 1e-24", "HISS": "under 1e-24", "r²SCAN": 1.5e-21}, "in_HSE06": {"coupling_eV_per_u½Å": 0.0025, "coupling_taken_at": "Tc_Si(+1)", "Sommerfeld_factor_at_300_K": 1.0}}, "agreement_between_methods": {"the_level_lies": {"in the gap's lower half": "HSE06, DD-r²SCAN, HISS and r²SCAN"}, "the_lower_barrier_on_the_curves_is": {"the hole's": "HSE06 and HISS", "neither, within 0.05 eV or both too high": "DD-r²SCAN"}, "the_electron's_capture_is": {"inverted": "HSE06, DD-r²SCAN, HISS and r²SCAN"}, "the_hole's_capture_is": {"inverted": "HSE06, DD-r²SCAN, HISS and r²SCAN"}, "range_of_λ_among_the_hybrids_as_percent_of_its_mean": 8}, "atoms_in_HSE06": {"orbital_that_takes_the_carrier": "By Löwdin's projections at x = 0.5 and one k-point, which can make like atoms differ, it has 72% on Tc1 (mostly d), 8% on O4 (mostly p) and 8% on O1 (mostly p), and 0% on the half of the atoms that is furthest from the defect.", "bonds_and_near_distances_that_change_most_Å_from_+1_to_0": ["O1–Tc1 1.797 → 1.865", "O4–Tc1 1.797 → 1.866", "Si1–O4 1.669 → 1.616", "O1–Si2 1.668 → 1.616", "O2–Tc1 1.797 → 1.847", "O3–Tc1 1.797 → 1.847"], "columns": "atom | place at x = 0, in Å from the defect's middle | move to x = 1, in Å | moments at x = 0 and 1, in μB | Bader charges likewise", "nearest_atoms": ["Tc1 | 0.00 0.00 0.00 | -0.02 -0.03 0.00 | 1.35 0.75 | 2.43 2.09", "O1 | -0.52 1.57 -0.69 | 0.24 0.00 -0.22 | 0.15 0.05 | -1.24 -1.35", "O2 | 0.02 -1.23 -1.31 | -0.12 -0.06 -0.05 | 0.13 0.06 | -1.25 -1.35", "O3 | -1.06 -0.59 1.32 | 0.01 -0.12 0.05 | 0.13 0.06 | -1.25 -1.35", "O4 | 1.63 0.35 0.68 | -0.11 0.21 0.19 | 0.15 0.05 | -1.23 -1.35", "Si1 | 2.57 -0.31 1.89 | -0.07 0.08 -0.01 | 0.01 0.01 | 3.34 3.34", "Si2 | -1.57 2.07 -1.89 | 0.10 -0.03 0.00 | 0.01 0.01 | 3.34 3.34", "O5 | -0.65 2.64 -3.07 | -0.10 0.04 -0.12 | 0.00 0.00 | -1.67 -1.67"]}, "curves_in_HSE06": {"columns": "x | Q in u½Å | the cell's energy in eV above its own minimum, of Tc_Si(+1) | of Tc_Si(0). Brackets mark a point that the curve leaves out, as one charge's electrons are changing their state there or before it, and a dash one that wasn't obtained.", "points": ["-1.74 | -4.86 | 2.630 | –", "-1.31 | -3.64 | 1.420 | –", "-0.86 | -2.40 | 0.604 | –", "-0.41 | -1.14 | 0.136 | (1.432)", "0.00 | 0.00 | 0.000 | 0.866", "0.25 | 0.70 | 0.052 | 0.531", "0.50 | 1.39 | 0.209 | 0.248", "0.75 | 2.09 | 0.477 | 0.064", "1.00 | 2.78 | 0.859 | 0.000", "1.37 | 3.82 | 1.643 | 0.153", "1.73 | 4.82 | 2.651 | 0.609", "2.10 | 5.85 | 3.930 | 1.401", "2.50 | 6.95 | 5.534 | 2.593"]}, "host_crystal": {"primitive_cell_Å": ["4.9192 0.0000 0.0000", "-2.4596 4.2602 0.0000", "0.0000 0.0000 5.4160"], "supercell_matrix": [[-2, 1, 0], [-2, -3, 0], [2, 1, 2]], "nearest_image_Å": 13, "means_over_directions_in_r²SCAN": {"optical_permittivity": 2.4, "static_permittivity": 4.5, "mean_longitudinal_optical_phonon_meV": 124}, "masses_of_one_band_and_valley_in_HSE06": {"electron": {"density_of_states": 0.49, "harmonic_mean": 0.49}, "hole": {"density_of_states": 4.2, "harmonic_mean": 3.0}}}, "notes_on_the_results": {"notes_with_values_in_HSE06_unless_they_name_another_method": ["In the search for starts Tc_Si(0) had another spin within 0.1 eV, so its spin is undecided.", "A level that involves a strongly relaxed state can depend on the cell. "]}, "run_times": ["HSE06 relaxation and search for lower electronic states in our DFT code, 3 runs (144 atoms): 25 to 49 s each on one H100.", "HSE06 in our DFT code: both charges' relaxations, the points of both curves, and the searches for lower electronic states (144 atoms): 217 s on one H100.", "HSE06 relaxation of the perfect supercell, and band edges in the primitive cell, in our DFT code (144 atoms): 15 s on one H200.", "HSE06 electron–phonon couplings with the band edges in our DFT code (144 atoms): 144 s on one H100.", "DD-r²SCAN in our DFT code: both charges' relaxations, the points of both curves, and the searches for lower electronic states (144 atoms): 488 s on one H100.", "DD-r²SCAN relaxation of the perfect supercell, and band edges in the primitive cell, in our DFT code (144 atoms): 14 s on one H200.", "HISS in our DFT code: both charges' relaxations, the points of both curves, and the searches for lower electronic states (144 atoms): 272 s on one H100.", "HISS relaxation of the perfect supercell, and band edges in the primitive cell, in our DFT code (144 atoms): 24 s on one H200.", "r²SCAN in our DFT code: both charges' relaxations, the points of both curves, and the searches for lower electronic states (144 atoms): 1,227 s on 32 vCPUs (Intel Xeon).", "r²SCAN relaxation of the perfect supercell, and band edges in the primitive cell, in our DFT code (144 atoms): 10 s on 32 vCPUs (AMD EPYC)."]}